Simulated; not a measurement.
{"formula": "Ce2Pt2In", "space_group": "P4/mbm", "property": "magnetic moments under pressure", "method": {"name": "r²SCAN, from cells of slightly less and more volume with the shape and atoms relaxed, at 0 K", "program": "dft", "known_error": "In our tests of r²SCAN on three strongly magnetic metals, the net moment's fall with pressure was within 12% of the measured one in two of them, but three times too small in YFe₂, and in 29 crystals whose d ln m/d ln V was 1 or more, another meta-GGA found no magnetic order in half, and typically differed by a factor of two in the rest."}, "notes": ["The values leave out spin–orbit coupling.", "The remaining notes are on the crystal's structure and ground state.", "r²SCAN leaves the 4f electron of trivalent Ce at the Fermi level, which can make an insulator a metal. A partly filled 4f shell has several states in r²SCAN, and a calculation can end in one that is up to 0.1 eV per atom above the lowest.", "r²SCAN can give a metal moments that are too large, or that the real one lacks, and can choose the wrong order."], "caution": "Some of these results are doubtful; see the notes after them.", "values": {"log_moment_slope_with_log_volume": 1.9, "hydrostatic_bulk_modulus_GPa": 86.2}, "structure": {"cell": {"a": 7.853, "c": 3.818}, "sites": [["Ce", "4g", 0.1729, 0.6729, 0], ["Pt", "4h", 0.3689, 0.8689, 0.5], ["In", "2b", 0, 0, 0.5]], "relaxed_in": "r²SCAN", "starting_structure": "a calculated one from the Materials Project"}, "ground_state": {"method": "r²SCAN", "program": "dft", "energy_above_hull_meV_per_atom": 2, "magnetic_order": "antiferromagnetic"}, "notes_on_the_results": {"notes": ["With 2% less and more volume (steps of 0.02 in ln V), and the shape and atoms relaxed, in the same magnetic order, the pressure changes by +1.80 and −1.65 GPa, which is a bulk modulus of 86.2 GPa. Each 1% of volume changes a by 0.32% and c by 0.36%.", "The integral of the spin density's size, which is 0.37 μB per atom, changes by −4.01% when squeezed and by +3.58% when stretched, so d ln m/d ln V is 1.90.", "Its elastic constants didn't settle whether the structure is mechanically stable, and these results are for it with its symmetry kept.", "The remaining notes are on the crystal's structure and ground state.", "In its magnetic order, a distortion shifts atoms by up to 0.02 Å, which is averaged out in the structure that is given."]}, "run_times": {"this_property": ["r²SCAN relaxation in a fixed cell, 5 runs (20 atoms, 256 k-points, spin-polarised): from 5.2 min (1 step) to 7.5 min (3 steps) on 16 vCPUs (AMD EPYC), summing to 32 min."]}}